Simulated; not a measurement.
{"series": "Rh(MeCp)(chd)* + O* → Rh(cyclo[C(CH2)CHCHCHCH])(chd)* + OH* (MeCp is methylcyclopentadienyl, C6H7) (chd is 1,3-cyclohexadiene, C6H8) on Rh(111)", "what_changes": "the layer that covers the face", "about": "These values are gathered from the members' own records, and the series may have further members that aren't given here. A pair of members is compared in the methods that have both. The methods disagree on it if two put it in opposite orders, each by more than any stated margin, and it's otherwise too close to tell if one is within that margin. Signs are counted likewise. A percentage is null where the mean size is within the margin. Agreement between methods doesn't show that they're right.", "quantities": [{"quantity": "the top above the reactants, in eV", "methods_and_checks": ["Plane-wave PAW DFT. rev-vdW-DF2 made the structures and vibrations, from starts that learned potentials proposed, and r²SCAN+rVV10, optB88-vdW and RPBE are single points on those structures. optB88-vdW is close kin to rev-vdW-DF2, so their agreement shows little. RPBE has no dispersion, so it binds large fragments too weakly, to the slab and to each other. A star marks what is adsorbed. Energies are electronic, with no zero-point energy unless they say so. PET-MAD ran with D3 dispersion. A covered cell keeps its whole layer, and no barrier to getting through that is counted. Against 15 barriers of small molecules on Ru, Rh, Ir and NiAl, derived from measurements (three are those of functionals that match molecular beams, one of them RPBE), the mean absolute error was 0.41 eV (46% of the mean size) in rev-vdW-DF2, 0.50 (55%) in r²SCAN+rVV10, 0.35 (39%) in optB88-vdW and 0.16 (18%) in RPBE. On average rev-vdW-DF2 put the 7 from the gas 0.56 eV (77%) too low, the 5 splittings on the surface 0.29 eV (31%) too low and the 3 recombinations 0.28 eV (22%) too high. In rev-vdW-DF2, 29 differences between them of over 0.2 eV (0.87 on average) were 58% off, and 86% had the right sign. So rev-vdW-DF2 missed our pass mark (0.2 eV and 25%, with differences under 50% off and 85% right in sign). RPBE met it. Trends between faces are barely tested. No measured case had a halogen, a precursor or a large ligand, or was on Mo or a silicide. That check is of clean faces. Among spectators only two values were checked, water's binding among O on Ru and CO's barrier to burning among O on Rh (with 0.44 of a layer, against the measured 0.5), and the mean absolute error was 0.18 eV (20% of the mean size) in rev-vdW-DF2, 0.33 (37%) in r²SCAN+rVV10, 0.18 (21%) in optB88-vdW and 0.27 (30%) in RPBE. These are too few for a pass."], "members": [{"member": "none", "rev-vdW-DF2": 1.08, "r²SCAN+rVV10": 1.11, "optB88-vdW": 1.16, "RPBE": 1.27}, {"member": "O*, 12 in the cell, or 7.6 a nm²", "note": "Its own record lists doubts. ", "rev-vdW-DF2": 1.09, "r²SCAN+rVV10": 1.06, "optB88-vdW": 1.15, "RPBE": 1.6}], "agreement": {"margin": 0.05, "all methods but RPBE": {"on_each_member's_sign": {"agree": 2, "disagree": 0}, "on_each_pair's_order": {"agree": 0, "disagree": 0, "too_close_to_tell": 1}}, "all methods": {"on_each_member's_sign": {"agree": 2, "disagree": 0}, "on_each_pair's_order": {"agree": 0, "disagree": 0, "too_close_to_tell": 1}}, "r²SCAN+rVV10 against rev-vdW-DF2": {"on_each_member's_sign": {"agree": 2, "disagree": 0}, "on_each_pair's_order": {"agree": 0, "disagree": 0, "too_close_to_tell": 1}, "mean_difference": 0.0, "mean_absolute_difference_as_percent_of_the_mean_size": 2.8, "mean_absolute_difference_in_changes_between_members_as_percent_of_their_mean_size": null}, "optB88-vdW against rev-vdW-DF2": {"on_each_member's_sign": {"agree": 2, "disagree": 0}, "on_each_pair's_order": {"agree": 0, "disagree": 0, "too_close_to_tell": 1}, "mean_difference": 0.07, "mean_absolute_difference_as_percent_of_the_mean_size": 6.5, "mean_absolute_difference_in_changes_between_members_as_percent_of_their_mean_size": null}, "RPBE against rev-vdW-DF2": {"on_each_member's_sign": {"agree": 2, "disagree": 0}, "on_each_pair's_order": {"agree": 0, "disagree": 0, "too_close_to_tell": 1}, "mean_difference": 0.35, "mean_absolute_difference_as_percent_of_the_mean_size": 32.3, "mean_absolute_difference_in_changes_between_members_as_percent_of_their_mean_size": null}}}]}